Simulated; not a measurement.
{"formula": "ZrSiO4", "space_group": "I4_1/amd", "property": "lattice thermal conductivity", "of": {"temperature_K": 300}, "method": {"name": "the phonons' Boltzmann equation with three-phonon, four-phonon and isotope scattering, and wave-like tunnelling between branches, on forces from r²SCAN", "program": "The DFT code, phono3py 4.13 and FourPhonon 1.3, with our own scripts for the force constants", "known_error": "In our test of r²SCAN near 300 K on 44 crystals that are bonded in three dimensions, it lay typically 13% above single crystals' measured values and 50% above polycrystals', and one in ten was off by a factor of 2."}, "notes": ["The crystal is taken as perfectly ordered, and any mixing of its elements on one kind of site, as in a solid solution, would usually lower the conductivity, and greatly if their masses differ widely.", "The conductivity is a mean over directions, for the perfect lattice as it is at 0 K, whether or not that survives to this temperature.", "The force constants were fitted to the forces in 76 randomly displaced supercells, with Born charges found by perturbation theory with r²SCAN.", "The strongest bonds set the cubic forces' share, which says little of a loosely held atom.", "The carriers' medians are weighted by the heat that each mode carries, and that of the free path needn't be the product of the other two. These medians follow whichever modes still carry the heat, so more scattering can raise them.", "Branches are counted from the lowest at each wavevector.", "The phonons' mesh has 686 wavevectors, and a listed mode's share of the heat is that of all its equivalent wavevectors together. The modes nearest Γ also stand for the longer waves that the mesh misses, so their shares, and those of the lowest frequencies, depend on the mesh.", "Tunnelling between branches is in the conductivity, and is left out of the shares of the heat and of the medians. Tunnelling isn't calculated again for any figure in grains, with one isotope or without four-phonon scattering.", "The grains' walls are taken to scatter every phonon.", "Wavevectors q are in the reciprocal axes of the conventional cell.", "The remaining notes are on the crystal's structure and ground state.", "The gap in r²SCAN is typically 20 to 30% too narrow, by our tests."], "structure": {"origin_choice": 2, "cell": {"a": 6.624, "c": 5.988}, "sites": [["Zr", "4a", 0, 0.75, 0.125], ["Si", "4b", 0, 0.25, 0.375], ["O", "16h", 0, 0.066, 0.1959]], "relaxed_in": "r²SCAN", "starting_structure": "a measured one from the Crystallography Open Database"}, "values": {"conductivity_W_per_m_K": 21, "conductivity_by_axis_W_per_m_K": {"a": 20, "b": 20, "c": 24}, "isotopically_pure_conductivity_W_per_m_K": 22, "conductivity_in_100_nm_grains_W_per_m_K": 13, "lattice_thermal_diffusivity_mm2_per_s": 8.5, "isochoric_heat_capacity_MJ_per_m3_K": 2.52, "heat_carriers": {"median_free_path_nm": 55, "median_speed_km_per_s": 4.4, "median_lifetime_ps": 11, "percent_of_heat_capacity_that_carries_half_the_heat": 1.6}, "frequency_below_which_heat_is_carried_cm-1": {"50%": 110, "90%": 254}, "percent_of_heat_by_frequency_cm-1": {"0 to 50": 15, "50 to 100": 28, "100 to 150": 29, "150 to 200": 9, "200 to 250": 10, "250 to 300": 4, "300 to 350": 2, "350 to 400": 1, "over 400": 4}, "percent_of_heat_by_branch": {"1": 34, "2": 22, "3": 19, "4": 3, "5": 3, "6": 2, "7 to 36": 18}, "modes_that_carry_the_most_heat": [{"branch": 1, "at": "q = (1/7, 0, 0)", "equivalent_wavevectors": 4, "frequency_cm-1": 23, "speed_km_per_s": 3.1, "lifetime_ps": 300, "percent_of_heat": 4.4}, {"branch": 3, "at": "q = (1/7, 0, 1/7)", "equivalent_wavevectors": 8, "frequency_cm-1": 100, "speed_km_per_s": 9.0, "lifetime_ps": 16, "percent_of_heat": 3.5}, {"branch": 1, "at": "q = (1/7, 0, 1/7)", "equivalent_wavevectors": 8, "frequency_cm-1": 45, "speed_km_per_s": 4.4, "lifetime_ps": 59, "percent_of_heat": 3.2}, {"branch": 3, "at": "q = (1/7, 0, 0)", "equivalent_wavevectors": 4, "frequency_cm-1": 67, "speed_km_per_s": 9.1, "lifetime_ps": 23, "percent_of_heat": 2.9}, {"branch": 3, "at": "q = (1/7, 1/7, 1/7)", "equivalent_wavevectors": 8, "frequency_cm-1": 112, "speed_km_per_s": 8.4, "lifetime_ps": 16, "percent_of_heat": 2.7}, {"branch": 2, "at": "q = (1/7, 0, 0)", "equivalent_wavevectors": 4, "frequency_cm-1": 35, "speed_km_per_s": 4.8, "lifetime_ps": 68, "percent_of_heat": 2.4}, {"branch": 2, "at": "q = (1/7, 0, 1/7)", "equivalent_wavevectors": 8, "frequency_cm-1": 60, "speed_km_per_s": 5.5, "lifetime_ps": 24, "percent_of_heat": 2.0}, {"branch": 3, "at": "q = (0, 0, 1/7)", "equivalent_wavevectors": 2, "frequency_cm-1": 80, "speed_km_per_s": 9.9, "lifetime_ps": 21, "percent_of_heat": 1.8}], "heat_capacity_weighted_anharmonic_linewidth_percent_of_frequency": 0.89, "cubic_forces_at_classical_thermal_displacements_percent_of_harmonic": 12, "four_phonon_percent_of_heat_carrying_phonons_scattering": 4, "tunnelling_percent_of_conductivity": 2}, "measured": ["Measured: thermal conductivity 6.1 W/(m K) (zircon, ceramic).", "Measured: thermal conductivity 0.0401 W/(cm K) (zircon, single crystal, in the basal plane, 318.7 K, natural crystal with some impurity).", "Measured: thermal conductivity 4.05 W/(m K) (zircon, single crystal, along c, 311 K, natural mineral, high vacuum apparatus).", "Measured: thermal conductivity 5.7 W/(m K) (zircon, 293 K).", "Measured: thermal conductivity 5.02 W/(m K) (zircon, ceramic, 298 K)."], "ground_state": {"method": "r²SCAN", "program": "dft", "energy_above_hull_meV_per_atom": 0, "magnetic_order": "none"}, "notes_on_the_results": {"notes": ["The conductivity would be 4% higher without four-phonon scattering, and 1% higher in the relaxation-time approximation.", "Our own correction for the longest sound waves, which phono3py's mesh samples poorly, gives 12% of the conductivity.", "A separate calculation of its harmonic spectrum, by frozen waves, found no imaginary mode at its own wavevectors."]}, "run_times": {"this_property": ["Drawing of randomly displaced supercells: 2 s on 4 vCPUs (AMD EPYC).", "r²SCAN single point, 34 runs: from 7 s (60 atoms, 2×2×2 k-mesh) to 23 s (60 atoms, 9 k-points) on 16 vCPUs, summing to 7.6 min.", "r²SCAN single point, 46 runs: from 10 s (36 atoms, 12 k-points) to 32 s (60 atoms, 6 k-points) on 4 vCPUs, summing to 15 min.", "r²SCAN DFPT permittivity and Born charges with their ground state (12 atoms, 4×4×4 k-mesh): 45 s on 4 vCPUs (AMD EPYC).", "phono3py and FourPhonon, phonon Boltzmann transport with three-phonon scattering and randomly sampled four-phonon processes, after a fit of force constants to given forces (12 atoms, 686 three-phonon q-points): 3.3 min on 16 vCPUs (AMD EPYC).", "Together these used 4.0 vCPU-hours."]}}